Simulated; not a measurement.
{"material": "amorphous SiO₂/largely crystalline HfO₂ with an oxide layer of 50% Rb and 50% Tb", "family": "dipole layers between amorphous silica and largely crystalline hafnia", "design": {"dopant": "Rb", "codopant": "Tb", "share": 50}, "added_cations_1e14_per_cm2": {"Rb": 3.63, "Tb": 3.63}, "method": "Learned potentials made this structure. NEP89 quenched the two films, and PET-MAD relaxed them, and then, with every mass set to 25 u, melted the middle of the stack at 5000 K, held it at 3200 K for 4.5 ps, cooled it to 1400 K in 9 ps and then to 100 K, and relaxed it. r²SCAN in our DFT code at 500 eV (PAW, Γ point, dipole correction) then relaxed it for up to 12 steps, towards 0.12 eV/Å. Atoms tagged 0 stayed where the potentials put them, and those tagged 2 moved as one body. The undoped stacks' and crystalline oxides' values were calculated beforehand in our DFT code, with the same PAW files. A threshold shift is the vacuum step of a blank, which is the same stack with a layer of HfO₂, less this stack's. The learned potential is poor for open 4f shells, so it melted Y in place of Tb, and only the DFT relaxation tells the two apart. There Tb is trivalent, with its 4f electrons held in the core, so their levels are left out of the gap.", "check_against_measurements": "This method missed its check: for six elements, differences between mean shifts were 0.32 V off, where 0.25 was allowed and predicting no change gives 0.44. That supports a large change's direction, and not its size. The other quantities are unchecked. No measured shift was compared for Rb. No measured shift was compared for Tb.", "limits": "There is no silicon channel, gate metal or fixed charge, and the layer was put at the interface by hand. The potentials have no explicit long-range electrostatics. PET-MAD's energies favour large dipoles more than r²SCAN's do, so it probably exaggerates differences between layers. The slab's free faces can set its gap. The melt's height is fixed by an assumed volume for each oxide, which the added thickness mostly repeats.", "note": "This is one small glass. Its step scatters from glass to glass by 0.6 to 1.2 V, depending on the layer, so only the mean of many is a prediction. A state's shares are as our DFT code divides it among the atoms, and another division would give other shares.", "caution": "Some of these results are doubtful; see the notes after them.", "zero_of_the_shifts": "The blank only adds HfO₂ to HfO₂, which should shift nothing, yet its vacuum step lies 0.26 ± 0.05 V from that of the stack with no layer, for an unknown cause. So the zero of these shifts is unsure by about that much, and those from the blank were mostly more negative than the measured ones.", "threshold_shift_of_all_cells_V": {"mean": -1.155, "standard_error": 0.095, "cells": 125, "mean_from_the_stack_with_no_layer": -0.887}, "r2SCAN": {"vacuum_step_hafnia_less_silica_eV": 2.195, "slab_gap_eV": 2.316, "highest_filled_state_shares": {"O": 0.96, "Si": 0.0, "Hf": 0.04, "Tb": 0.0, "Rb": 0.0}, "lowest_empty_state_shares": {"O": 0.69, "Si": 0.25, "Hf": 0.0, "Tb": 0.0, "Rb": 0.06}, "threshold_shift_V": -4.122, "largest_force_left_eV_per_angstrom": 0.551, "dopants": {"Rb": {"effective_coordination_number": 6.74, "oxygen_bond_angstrom": 2.985, "share_of_its_oxygens_on_Si": 0.7, "share_of_its_oxygens_on_Hf": 0.44}, "Tb": {"effective_coordination_number": 4.89, "oxygen_bond_angstrom": 2.253, "share_of_its_oxygens_on_Si": 0.26, "share_of_its_oxygens_on_Hf": 0.84}}, "Si_O_Si_bridges": 42, "oxygens_on_one_Si": 12, "O_O_bonds": 0}, "structure_from_the_learned_potentials": {"cell_angstrom": [10.5, 10.5, 29.0], "elements": "O O O O Si O O Si Si Si O O Si O O O O Si Si O O O O O Si Si O Si O O O O O Si Si Si O Si Si Si Si O O O O O O Si O O O O O O O O O O Si Si Si O O Si O O Si O O O Si O O O O O Hf O O Hf O O O O Hf O O O O O O O Hf O Hf O Hf O O Hf O O Hf Hf Hf Hf O Hf Hf O O Hf O O Hf O O O O O O Hf Hf O Hf O O O O O Hf Hf Hf O O Hf O Hf O O Hf O O O Tb Rb Tb Tb O Rb O O O Tb O O O Rb Rb O", "tags": "1011010000011000100100010110010101111111100011011001010111101110100100012111122221221221111122111222111211122112121221212111211212122222122112221111111111111111", "positions_angstrom": [[3.806, 6.367, 12.202], [8.428, 9.501, 7.343], [1.258, 2.778, 9.495], [8.249, 0.583, 13.755], [6.46, 1.243, 5.866], [6.044, 7.831, 12.233], [7.334, 5.438, 5.583], [0.918, 10.482, 6.38], [5.293, 10.36, 8.111], [8.407, 6.592, 6.042], [3.147, 2.494, 5.949], [9.501, 5.262, 12.793], [7.396, 7.677, 11.188], [2.041, 4.934, 5.92], [6.105, 4.55, 7.833], [6.341, 0.931, 7.459], [5.182, 0.165, 9.701], [0.314, 2.493, 8.193], [7.405, 8.448, 8.038], [2.062, 6.222, 10.37], [0.814, 1.424, 7.103], [8.409, 8.034, 5.211], [5.873, 8.886, 7.65], [3.153, 3.916, 11.055], [0.693, 5.272, 6.787], [5.942, 1.488, 10.404], [5.905, 1.69, 11.985], [3.574, 0.929, 5.995], [9.287, 2.164, 8.586], [5.315, 2.768, 9.598], [3.861, 0.274, 7.47], [0.606, 10.254, 12.915], [2.281, 0.068, 5.482], [0.39, 9.35, 9.167], [10.133, 6.886, 19.058], [10.496, 4.109, 13.461], [5.493, 5.856, 14.1], [0.654, 6.328, 9.585], [9.025, 1.109, 9.801], [8.835, 5.026, 11.307], [0.822, 0.471, 11.537], [7.872, 6.982, 7.534], [10.147, 10.115, 5.432], [5.003, 0.852, 5.196], [8.553, 8.387, 12.002], [0.105, 7.838, 9.609], [0.218, 3.897, 7.452], [4.906, 7.054, 13.253], [1.362, 10.025, 10.277], [9.927, 5.966, 6.016], [1.153, 6.205, 8.015], [4.648, 5.459, 9.81], [7.592, 0.254, 5.206], [0.787, 4.759, 14.692], [3.555, 4.084, 7.96], [7.48, 1.111, 10.086], [0.839, 7.887, 19.509], [8.258, 3.536, 11.348], [1.777, 3.046, 11.034], [6.264, 4.364, 6.201], [3.431, 5.522, 10.903], [9.525, 10.159, 9.305], [10.024, 5.333, 10.142], [4.898, 4.13, 8.874], [9.98, 1.329, 11.098], [6.743, 2.852, 5.752], [3.355, 4.049, 6.334], [2.05, 1.569, 11.629], [0.94, 9.397, 7.584], [4.732, 4.597, 5.646], [8.635, 9.6, 5.734], [7.271, 8.332, 9.66], [4.554, 9.536, 21.988], [0.845, 0.466, 18.789], [7.851, 2.134, 17.836], [1.921, 3.234, 17.256], [9.302, 0.702, 18.312], [7.323, 0.789, 23.748], [2.025, 9.534, 21.782], [0.783, 2.536, 23.37], [7.323, 7.792, 23.76], [6.482, 8.658, 15.799], [7.323, 4.284, 23.754], [4.88, 4.29, 23.796], [7.736, 2.339, 12.989], [4.879, 7.784, 23.799], [4.558, 2.538, 21.983], [8.431, 9.548, 17.912], [6.091, 1.024, 19.57], [8.321, 4.38, 20.163], [3.278, 4.451, 20.075], [9.76, 2.694, 13.795], [6.028, 2.536, 23.377], [9.801, 9.535, 21.991], [3.888, 3.826, 18.142], [5.317, 9.636, 17.93], [7.271, 2.692, 19.726], [4.881, 0.788, 23.799], [7.274, 6.044, 21.799], [6.026, 9.536, 23.38], [8.224, 6.854, 15.098], [3.35, 7.877, 20.095], [10.24, 0.612, 14.714], [0.778, 6.036, 23.373], [1.93, 1.174, 17.07], [5.464, 9.648, 19.906], [9.545, 9.329, 15.253], [3.44, 7.786, 22.268], [6.022, 6.037, 23.38], [0.452, 5.453, 19.174], [8.736, 1.15, 20.158], [8.687, 7.788, 22.281], [4.769, 0.38, 15.51], [7.273, 9.538, 21.795], [6.953, 5.983, 19.644], [4.557, 6.038, 21.98], [10.135, 4.29, 23.801], [6.973, 3.316, 14.388], [2.076, 7.789, 23.746], [5.838, 4.176, 19.265], [9.803, 6.04, 21.987], [2.335, 6.152, 19.683], [8.159, 7.843, 16.829], [3.611, 0.175, 20.114], [3.443, 4.287, 22.265], [7.162, 6.272, 17.62], [10.278, 1.355, 16.609], [2.03, 2.539, 21.782], [3.806, 1.825, 17.888], [2.076, 4.283, 23.739], [4.533, 9.122, 16.144], [3.445, 0.786, 22.265], [8.691, 4.288, 22.28], [10.136, 0.788, 23.799], [9.806, 2.54, 21.987], [0.781, 9.534, 23.372], [2.716, 9.622, 17.433], [8.693, 0.787, 22.277], [2.076, 0.784, 23.736], [2.827, 5.695, 17.743], [2.147, 9.54, 19.429], [2.027, 6.043, 21.786], [10.134, 7.784, 23.804], [7.278, 2.542, 21.793], [5.795, 1.295, 17.251], [3.837, 3.32, 14.225], [7.818, 8.894, 13.989], [6.759, 5.096, 15.617], [7.648, 6.083, 10.99], [0.673, 7.537, 13.618], [4.165, 8.137, 14.213], [1.762, 0.845, 15.13], [0.919, 3.838, 12.12], [0.891, 5.026, 16.902], [8.765, 7.176, 19.843], [9.952, 6.916, 17.424], [6.05, 7.713, 19.924], [3.441, 7.538, 7.114], [3.826, 10.483, 12.915], [5.176, 3.85, 16.644]]}, "structure_after_r2SCAN": {"cell_angstrom": [10.5, 10.5, 29.0], "elements": "O O O O Si O O Si Si Si O O Si O O O O Si Si O O O O O Si Si O Si O O O O O Si Si Si O Si Si Si Si O O O O O O Si O O O O O O O O O O Si Si Si O O Si O O Si O O O Si O O O O O Hf O O Hf O O O O Hf O O O O O O O Hf O Hf O Hf O O Hf O O Hf Hf Hf Hf O Hf Hf O O Hf O O Hf O O O O O O Hf Hf O Hf O O O O O Hf Hf Hf O O Hf O Hf O O Hf O O O Tb Rb Tb Tb O Rb O O O Tb O O O Rb Rb O", "tags": "1011010000011000100100010110010101111111100011011001010111101110100100012111122221221221111122111222111211122112121221212111211212122222122112221111111111111111", "positions_angstrom": [[3.802, 6.212, 12.216], [8.428, 9.501, 7.343], [1.312, 2.734, 9.447], [8.433, 0.638, 13.721], [6.46, 1.243, 5.866], [5.878, 7.904, 11.884], [7.334, 5.438, 5.583], [0.918, 10.482, 6.38], [5.293, 10.36, 8.111], [8.407, 6.592, 6.042], [3.147, 2.494, 5.949], [9.549, 5.252, 12.725], [7.367, 7.717, 11.141], [2.041, 4.934, 5.92], [6.105, 4.55, 7.833], [6.341, 0.931, 7.459], [5.195, 0.191, 9.697], [0.314, 2.493, 8.193], [7.405, 8.448, 8.038], [2.101, 6.195, 10.32], [0.814, 1.424, 7.103], [8.409, 8.034, 5.211], [5.873, 8.886, 7.65], [3.23, 3.84, 10.933], [0.693, 5.272, 6.787], [5.98, 1.503, 10.407], [5.958, 1.725, 11.982], [3.574, 0.929, 5.995], [9.287, 2.164, 8.586], [5.359, 2.774, 9.574], [3.861, 0.274, 7.47], [0.696, 10.166, 12.83], [2.281, 0.068, 5.482], [0.395, 9.347, 9.154], [10.634, 6.961, 18.86], [10.615, 4.147, 13.345], [6.043, 5.867, 13.542], [0.662, 6.324, 9.583], [9.048, 1.107, 9.806], [8.843, 5.043, 11.26], [0.891, 0.439, 11.486], [7.872, 6.982, 7.534], [10.147, 10.115, 5.432], [5.003, 0.852, 5.196], [8.454, 8.484, 11.991], [0.135, 7.839, 9.619], [0.218, 3.897, 7.452], [5.042, 6.982, 13.033], [1.421, 10.038, 10.198], [9.927, 5.966, 6.016], [1.153, 6.205, 8.015], [4.651, 5.491, 9.761], [7.592, 0.254, 5.206], [0.943, 4.733, 14.565], [3.555, 4.084, 7.96], [7.503, 1.091, 10.075], [1.336, 7.929, 19.344], [8.269, 3.549, 11.267], [1.836, 3.0, 10.976], [6.264, 4.364, 6.201], [3.436, 5.456, 10.878], [9.533, 10.154, 9.302], [10.026, 5.32, 10.078], [4.898, 4.13, 8.874], [10.055, 1.321, 11.063], [6.743, 2.852, 5.752], [3.355, 4.049, 6.334], [2.107, 1.544, 11.605], [0.94, 9.397, 7.584], [4.732, 4.597, 5.646], [8.635, 9.6, 5.734], [7.294, 8.376, 9.625], [5.051, 9.553, 21.661], [1.275, 0.385, 18.434], [8.322, 2.129, 17.529], [2.369, 3.188, 17.162], [9.719, 0.685, 18.022], [7.82, 0.807, 23.42], [2.522, 9.552, 21.454], [1.28, 2.554, 23.043], [7.82, 7.81, 23.432], [6.668, 7.955, 15.795], [7.82, 4.302, 23.427], [5.376, 4.308, 23.469], [7.845, 2.357, 12.968], [5.376, 7.802, 23.472], [5.055, 2.556, 21.656], [8.502, 9.702, 17.621], [6.598, 0.955, 19.254], [8.798, 4.354, 19.828], [3.798, 4.52, 19.714], [9.909, 2.71, 13.646], [6.525, 2.554, 23.049], [10.298, 9.553, 21.664], [4.344, 3.907, 17.772], [5.685, 9.538, 17.703], [7.709, 2.682, 19.405], [5.378, 0.806, 23.472], [7.771, 6.062, 21.471], [6.523, 9.553, 23.052], [8.813, 7.067, 14.879], [3.876, 7.914, 19.746], [10.469, 0.722, 14.589], [1.275, 6.054, 23.045], [2.399, 1.17, 16.788], [5.967, 9.59, 19.656], [9.715, 9.511, 15.271], [3.937, 7.804, 21.94], [6.519, 6.055, 23.052], [0.863, 5.497, 18.997], [9.242, 1.17, 19.833], [9.184, 7.806, 21.954], [5.603, -0.081, 15.079], [7.77, 9.555, 21.467], [7.446, 5.92, 19.342], [5.054, 6.056, 21.652], [10.632, 4.308, 23.474], [7.163, 3.283, 14.429], [2.573, 7.807, 23.418], [6.31, 4.136, 18.872], [10.3, 6.058, 21.659], [2.804, 6.195, 19.385], [8.689, 7.858, 16.718], [4.089, 0.243, 19.769], [3.94, 4.305, 21.937], [7.948, 6.088, 17.397], [10.707, 1.535, 16.394], [2.526, 2.556, 21.454], [4.478, 1.932, 17.08], [2.573, 4.301, 23.412], [4.886, 8.881, 15.991], [3.942, 0.804, 21.938], [9.188, 4.306, 21.952], [10.633, 0.806, 23.472], [10.302, 2.558, 21.66], [1.278, 9.552, 23.044], [3.159, 9.636, 17.104], [9.19, 0.805, 21.949], [2.573, 0.802, 23.408], [3.084, 5.727, 17.438], [2.638, 9.566, 19.176], [2.524, 6.06, 21.459], [10.631, 7.802, 23.476], [7.775, 2.56, 21.466], [6.454, 0.974, 16.94], [4.241, 3.306, 14.132], [7.882, 8.973, 14.022], [7.121, 5.366, 15.354], [7.698, 6.136, 10.927], [0.966, 7.608, 14.061], [4.31, 7.93, 14.115], [2.079, 0.842, 14.868], [1.0, 3.898, 11.976], [1.165, 4.885, 16.809], [9.234, 7.278, 19.564], [10.538, 7.086, 17.218], [6.565, 7.67, 19.537], [3.641, 7.28, 7.809], [3.923, 10.358, 12.854], [5.32, 4.65, 16.277]]}, "notes_on_the_results": {"known_limit": "Where our DFT code holds a lanthanide's 4f shell in the core, it uses pslibrary's PAW files with an added f projector. That projector was set by agreement with VASP, so a repeat in VASP isn't wholly independent. "}, "run_times": ["melt and quench of 2 cells with the learned potential PET-MAD, 64 runs (160 atoms): 2,003 to 4,885 s each on 4 vCPUs (AMD EPYC, Intel Xeon).", "r²SCAN relaxation in our DFT code, 125 runs (160 atoms): 117 to 984 s each on 16 vCPUs (AMD EPYC, Intel Xeon).", "HSE06 single point in our DFT code, 4 runs (160 atoms): 508 to 634 s each on 16 vCPUs (AMD EPYC)."]}